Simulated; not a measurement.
{"formula": "TlInP2Se6", "space_group": "P-1", "property": "the gap in a hybrid whose exact exchange follows the crystal's screening at every distance", "method": {"name": "a range-separated dielectric-dependent hybrid, starting from the crystal as relaxed in r²SCAN+rVV10", "program": "dft", "run_in": "DD-RSH-CAM with spin–orbit coupling", "in_general": "DD-RSH-CAM (Chen et al., 2018, Phys. Rev. Materials 2, 073803) has full exact exchange at short range, and at long range a share 1/ε∞, by r²SCAN. Elements beyond Ni bring spin–orbit coupling, except beside some lanthanides. Zero-point motion is omitted. On 37 semiconductors without O or Cu, at measured cells, its mean error was 0.16 eV, and plain HSE06's 0.22. Many oxides' gaps are 0.5 to 1 eV too wide. The DFT code gives the permittivity, the screening and the levels. Our own scripts fit the range, and find the band edges, taking levels between the k-mesh's points from a like hybrid of shorter range."}, "values": {"band_gap_by_DD-RSH-CAM_in_eV": 2.41, "excess_of_the_least_direct_gap_over_the_band_gap_by_DD-RSH-CAM_in_eV": 0.2, "electronic_permittivity_by_r²SCAN": 7.56, "inverse_range_of_the_screening_in_Å⁻¹": 1.19}, "structure": {"cell": {"a": 6.47, "b": 7.585, "c": 12.169, "alpha": 100.61, "beta": 93.65, "gamma": 113.3}, "sites": [["Tl", "2i", 0.185, 0.3244, 0.0385], ["In", "2i", 0.293, 0.0689, 0.5919], ["P", "2i", 0.0689, 0.6562, 0.2958], ["P", "2i", 0.1996, 0.9485, 0.2458], ["Se", "2i", 0.0545, 0.2848, 0.5383], ["Se", "2i", 0.0944, 0.9788, 0.7758], ["Se", "2i", 0.2003, 0.5556, 0.8321], ["Se", "2i", 0.3292, 0.9146, 0.0897], ["Se", "2i", 0.3585, 0.5775, 0.3152], ["Se", "2i", 0.4685, 0.1587, 0.3898]], "relaxed_in": "r²SCAN+rVV10", "starting_structure": "a measured one from the Crystallography Open Database"}, "notes_on_the_results": {"notes": ["The DFT code calculated the crystal as relaxed in r²SCAN+rVV10, with no atom moved, and made its orbitals self-consistent in the dielectric-dependent hybrid DD-RSH-CAM. Here its share of exact exchange falls from 100% at short range to 13.2% at long range, and the rest is PBE's. The share is half way down when two electrons are 0.40 Å apart.", "The share at long range is the inverse of the electronic permittivity, which by perturbation theory in r²SCAN is 7.56, the mean of the principal values 6.03, 7.97 and 8.67.", "The inverse range, μ = 1.19 Å⁻¹, is fitted to the screening, as calculated at 1218 wavevectors in the random-phase approximation on r²SCAN's bands.", "Band gap in DD-RSH-CAM, with spin–orbit coupling: 2.41 eV, indirect, from the zone-boundary point k = (0, 0.5, 0) to a point near k = (0, −0.09, 0.4). The least direct gap is 2.61 eV, at the zone-boundary point k = (0, 0.5, 0). Without the coupling the band gap is 2.44 eV. The change that the coupling makes was found on a coarser k-mesh. Here k is in the reciprocal axes of the conventional cell."]}, "run_times": {"this_calculation": ["r²SCAN DFPT permittivity and Born charges with their ground state (20 atoms, 30 k-points, further k-points of its own for the field's response): 5.0 min on 16 vCPUs (Intel Xeon).", "RPA@r²SCAN dielectric matrix at one q-point with its ground state (20 atoms, 2 k-points, 2,223 empty bands, 100 eV screening cutoff): 89 s on 16 vCPUs (AMD EPYC).", "DD-RSH-CAM single point (20 atoms, 18 k-points): 2.3 min on 32 vCPUs (AMD EPYC).", "DD-RSH-CAM single point (20 atoms, 12 k-points): 2.6 min on 16 vCPUs (AMD EPYC).", "DD-RSH-CAM's screened stand-in single point with band energies (20 atoms, 18 k-points, bands at 14 k-points): 4.5 min on 32 vCPUs (AMD EPYC).", "DD-RSH-CAM's screened stand-in single point with band energies (20 atoms, 12 k-points, bands at 14 k-points): 7.6 min on 16 vCPUs (AMD EPYC).", "r²SCAN+SOC single point with band energies (20 atoms, 18 k-points, with a search for the band edges over many further k-points): 91 s on 16 vCPUs (Intel Xeon).", "DD-RSH-CAM+SOC single point (20 atoms, 12 k-points): 9.8 min on 32 vCPUs (AMD EPYC).", "DD-RSH-CAM's screened stand-in+SOC single point with band energies (20 atoms, 12 k-points, bands at 3 k-points): 1.8 h on 8 vCPUs (AMD EPYC).", "Together these used 28 vCPU-hours."]}}